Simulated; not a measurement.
{"formula": "FeNi2Pt3", "space_group": "Cmmm", "property": "magnetic ground state among collinear orders", "method": {"name": "r²SCAN", "program": "dft", "known_error": "On metals of V to Ni other than oxides and halides in our tests, it told rightly whether a magnet has a net moment or is an antiferromagnet in 82 of 96, made strong magnets' net moments 14% too large on average, and gave moments to 13 of 22 that have no magnetic order. Its competing phases and elements may have used any of our builds. Put on one zero, their energies agreed within 0.13 meV per atom in nine of ten, but about one magnetic run in fifty ended in another state."}, "notes": ["The moments are spins alone, and a site's is that within a sphere whose radius is about 0.4 of its atom's shortest bond.", "A label such as Ni1 counts that element's sites, in the structure's order.", "The values with spin–orbit coupling rest on a further run, with no atom moved and the spins started along c. All the others leave it out.", "Moments that are too large can reverse the polarisation's sign, as they do in iron.", "r²SCAN puts the magnetic metals Cr, Fe and Co too low in energy beside many of their compounds, so one that has been made can seem unstable, most of all where that element is among its competing phases.", "In our tests r²SCAN made most magnetic metals' net moments too large, a few by over half. A weak moment can be several times too large, and even a large one may not be real."], "caution": "Some of these results are doubtful; see the notes after them.", "structure": {"cell": {"a": 3.851, "b": 11.576, "c": 7.21}, "sites": [["Fe", "4i", 0, 0.3414, 0], ["Ni", "2a", 0, 0, 0], ["Ni", "2d", 0, 0, 0.5], ["Ni", "4j", 0, 0.3279, 0.5], ["Pt", "4l", 0, 0.5, 0.2564], ["Pt", "8n", 0, 0.1669, 0.246]], "relaxed_in": "r²SCAN", "starting_structure": "a calculated one from the Alexandria database"}, "values": {"magnetic_order": "ferromagnetic", "kind_of_order_is_decided_in_this_method": true, "net_moment_μB_per_formula_unit": 6.27, "magnetisation_T": 0.91, "site_moments_μB": {"Fe": 3.41, "Ni1": 0.93, "Ni2": 0.96, "Ni3": 0.94, "Pt1": 0.4, "Pt2": 0.41}, "spin_polarisation_at_fermi_level_percent": -57, "with_spin_orbit": {"sizes_of_spin_moments_μB": {"Fe": 3.39, "Ni": 0.89, "Pt": 0.38}, "net_spin_moment_μB_per_formula_unit": 6.05}, "without_it_on_the_same_k_points": {"sizes_of_spin_moments_μB": {"Fe": 3.4, "Ni": 0.9, "Pt": 0.39}, "net_spin_moment_μB_per_formula_unit": 6.11}, "list_of_orders": [{"order": "parallel spins", "energy_meV_per_magnetic_atom": 0}, {"order": "spins opposed in none of the Fe–Fe pairs at 2.86 Å, none at 3.67 Å and half at 7.21 Å", "energy_meV_per_magnetic_atom": 16.3}, {"order": "spins opposed in none of the Fe–Fe pairs at 2.86 Å, none at 3.67 Å and all at 7.21 Å", "energy_meV_per_magnetic_atom": 29}, {"order": "spins opposed in all of the Fe–Fe pairs at 2.86 Å, none at 3.67 Å and none at 7.21 Å", "energy_meV_per_magnetic_atom": 44}]}, "ground_state": {"method": "r²SCAN", "program": "dft", "energy_above_hull_meV_per_atom": 22}, "notes_on_the_results": {"notes": ["By their coarse meshes of k-points, the list's energies can be several meV off.", "The polarisation is averaged over about 0.1 eV, and is negative since it favours the minority spin.", "This is the lowest state found from 15 collinear starts. The list's distances and energies, per Fe or Ni atom, are from rougher runs with fewer k-points, on the structure relaxed from parallel spins. With the two compared states relaxed and with the full k-points, the best other state of short period (spins opposed in none of the pairs at 2.86 Å, none at 3.67 Å and all at 7.21 Å) lies 26 meV per Fe or Ni atom higher. An order that turns over less often, as with two layers up and two down, or unevenly, as with one spin in four, lies closer to parallel spins, at +14.2 meV per Fe or Ni atom with the full k-points, but isn't counted as the best other state. The list leaves out further states, from +54 up."]}}